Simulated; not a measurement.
{"formula": "La8CuMn7O24", "space_group": "P4/mmm", "property": "magnetic ground state among collinear orders", "method": {"name": "r²SCAN+U (U = 3 eV on Cu and 1.7 eV on Mn)", "program": "dft", "known_error": "On oxides and halides with a U in our tests, it told rightly whether a magnet has a net moment or is an antiferromagnet in 158 of 184, missed measured ordered moments by 0.3 μB on average, and gave an order to 10 of 11 that really have none. Its competing phases and elements may have used any of our builds. Put on one zero, their energies agreed within 0.13 meV per atom in nine of ten, but about one magnetic run in fifty ended in another state."}, "notes": ["The moments are spins alone, and a site's is that within a sphere whose radius is about 0.4 of its atom's shortest bond.", "A label such as Mn3 counts that element's sites, in the structure's order.", "The polarisation is averaged over about 0.1 eV.", "With a U, an order of the d orbitals can distort a crystal far more than it really does."], "caution": "Some of these results are doubtful; see the notes after them.", "structure": {"cell": {"a": 7.8, "c": 7.769}, "sites": [["La", "8r", 0.2469, 0.2469, 0.2466], ["Cu", "1a", 0, 0, 0], ["Mn", "1b", 0, 0, 0.5], ["Mn", "1c", 0.5, 0.5, 0], ["Mn", "1d", 0.5, 0.5, 0.5], ["Mn", "2e", 0, 0.5, 0.5], ["Mn", "2f", 0, 0.5, 0], ["O", "2g", 0, 0, 0.2532], ["O", "2h", 0.5, 0.5, 0.2493], ["O", "4i", 0, 0.5, 0.2489], ["O", "4l", 0.2595, 0, 0], ["O", "4m", 0.2491, 0, 0.5], ["O", "4n", 0.2489, 0.5, 0], ["O", "4o", 0.2501, 0.5, 0.5]], "relaxed_in": "r²SCAN+U (U = 3 eV on Cu and 1.7 eV on Mn)", "starting_structure": "a calculated one from the Open Quantum Materials Database"}, "values": {"magnetic_order": "ferrimagnetic", "kind_of_order_is_decided_in_this_method": false, "net_moment_μB_per_formula_unit": 26.0, "magnetisation_T": 0.64, "site_moments_μB": {"Cu": -0.53, "Mn3": 3.36, "Mn2": 3.4, "Mn4": 3.42, "Mn1": 3.23, "Mn5": 3.08, "O1": -0.05, "O4": -0.03}, "spin_polarisation_at_fermi_level_percent": 100, "whole_band_gap_of_the_insulating_spin_eV": 2.4, "list_of_orders": [{"order": "parallel spins on Mn with Cu opposed", "energy_meV_per_magnetic_atom": 0}, {"order": "spins opposed in 1/6 of the Mn–Mn pairs at 3.89 Å", "energy_meV_per_magnetic_atom": 52}, {"order": "spins opposed in 1/3 of the Mn–Mn pairs at 3.89 Å", "energy_meV_per_magnetic_atom": 121}, {"order": "spins opposed in half of the Mn–Mn pairs at 3.89 Å (0.1 μB on Cu)", "energy_meV_per_magnetic_atom": 146}, {"order": "spins opposed in all of the Mn–Mn pairs at 3.89 Å", "energy_meV_per_magnetic_atom": 364}]}, "ground_state": {"method": "r²SCAN+U", "program": "dft", "energy_above_hull_meV_per_atom": 43}, "notes_on_the_results": {"notes": ["By their coarse meshes of k-points, the list's energies can be several meV off.", "The crystal's structure is within 0.1 Å of space group Pm-3m.", "The crystal's relaxation began in space group Pm-3m with 40 atoms in the primitive cell, and didn't keep that symmetry.", "Spins are opposed in all of the Cu–Mn1 pairs at 3.88 Å and in none of the Mn2–Mn3 pairs at 3.88 Å. The pairs that O bridges at over 140° are Cu–O–Mn at 3.88 Å (180°) and 3.90 Å (180°), all opposed; and Mn–O–Mn at 3.88 Å (180°) and 3.90 Å (180°), all parallel.", "This is the lowest state found from 12 collinear starts. The list's distances and energies, per Cu or Mn atom, are from rougher runs with fewer k-points, on the structure relaxed from parallel spins. The list leaves out further states, from +166 up.", "The Mn ions lie on a symmetry axis and, by a rough count from the net moment, may have their d level partly filled, and no run started from a Jahn–Teller distortion that alternates from ion to ion. So r²SCAN+U could have missed a gap that needs such a distortion, or an order of the orbitals or charges.", "The electrons with a U may settle in several states, and this is the lowest that a search found in this cell. The orbitals with a U have less symmetry than the starting structure, and the atoms were free to follow.", "It is a half-metal, with its gap in the minority spin.", "The crystal comes out as a metal with its U, which suits insulators: a U favours moments, and an order of charges or orbitals that would open a gap can be missed."]}}